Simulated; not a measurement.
{"title": "A matched pair for the selective deposition of Mo: MoOCl₄, with no inhibitor, on CoSi₂(111) and on SiO₂", "precursor": "MoOCl₄ [tetrachlorooxomolybdenum]", "co-reactant": "H₂ [hydrogen]", "series": ["Selective deposition: MoOCl₄ [tetrachlorooxomolybdenum], with no inhibitor, on two surfaces. The first is each member in turn, and the second is amorphous SiO₂ with 4.1 OH per nm²", "Selective deposition: each precursor, with no inhibitor, on two surfaces. The first is bare CoSi₂(111), ending in a Si–Co–Si trilayer, and the second is amorphous SiO₂ with 4.1 OH per nm²"], "method": "Plane-wave PAW DFT, on periodic slabs. Learned potentials quenched any glass and proposed the poses and paths, and r²SCAN+rVV10 refined the lowest, so it gives the structures, bond lengths and charges. The other functionals' energies are single points on those structures, with hybrids only where the slab has a gap. A lower pose or path may exist, and only a few sorts of first reaction were searched.", "known_errors": "Such calculations failed our test of whether they predict a measured selectivity. A kinetic rule, which we fixed beforehand, turned their energies into a call of growth on one surface, on the other, or with no selectivity. It was right for 22 of 50 published cases (44%), where always saying “no selectivity” is right for 25. Of the 25 selective cases it got 6 and had 3 backwards, and it called 9 of the other 25 selective. Where all the functionals agreed it was right for 19 of 38. On 24 further cases it got 11, as does that same guess. This tests the slabs, the energies and that rule together, and says nothing of any one energy's accuracy. The simpler comparisons of rates that are given here weren't tested themselves, and neither they nor the methods' agreement should be read as a forecast of whether or where a film grows. Each surface is one small, ideal patch, which is taken to stay as it is. A rate is that of the most reactive site that was found, however scarce, so a face with few such sites can seem as reactive as one with many. Steps, grain boundaries, dirt, later reactions, the precursor's decomposition in the gas and the growth of nuclei are left out, so a ratio of first steps' rates isn't a film's selectivity. This method's transition states missed our check against measurements: r²SCAN+rVV10 put 18 of 19, mostly of small molecules on silicon and metals, lower against the gas than experiments do, and was off by 0.38 eV on average (76% of their mean size, or 3.7 decades in a rate at 250 °C), and rev-vdW-DF2 by 0.30 eV (59%). A second check judged r²SCAN+rVV10's mean errors by pass marks that we fixed beforehand. Its measurements are mostly of small molecules, and its desorptions mostly of weakly bound ones, near 200 K. The 55 free-energy barriers to desorption from metals were 22% off, mostly too high, which passes, but is no better than guessing one value for all (rev-vdW-DF2 was 30% off, mostly too low, and misses). Without Au and Ag r²SCAN+rVV10's error is 32%, which would miss. The 31 on bare oxides and graphite were 18% off, which passes (rev-vdW-DF2 was 29% off, and misses). The 20 prefactors of desorption were 1.5 decades off, mostly too high, which only just passes, but is no better than guessing one value for all. The 16 free-energy barriers to a first reaction on metals were 26% off, mostly too low, which misses (rev-vdW-DF2 was 26% off, mostly too low, and misses). The 14 free-energy barriers to a layer's decomposition on metals were 51% off, mostly too high, which misses, and is no better than guessing one value for all (rev-vdW-DF2 was 50% off, and misses). The worst was four times too high, in a perfect layer that left its fragments no free site, and 3 more layers gave no value. The 10 chances that a precursor reacts at a collision were 4.2 decades off, too high in 8, which misses, and is no better than guessing one value for all (rev-vdW-DF2 was 4.0 decades off, too high in 8, and misses). About half of those references are our estimates from the dose that saturates a face, whereas the calculation is for its best site. The 12 chances that H₂ or CH₄ reacts at a collision with a metal were 1.6 decades off, too high in 12, which passes (rev-vdW-DF2 was 1.0 decades off, too high in 10, and passes). The 43 full layers' densities were 27% off, which misses. On metals the outcome was right for 42 of 43 molecules that react on heating, and 18 of 27 that leave whole, which misses. Another 5 of its slowest cases hadn't ended. No rate was checked for a precursor of Mo, Ru or Hf, on a native oxide, or for any precursor on a layer. The SiO₂ slab isn't in its lowest form. The values here count from the slab as it was prepared, unless they say otherwise.", "definitions": "Energies are electronic ones, in eV, with no zero-point term. A binding energy, a top and a reaction energy count from the surface and the molecule apart, and are negative where they lie lower. A reaction's top is its highest saddle, or what stands in for one, and its products may lie higher still. Its barrier is that top above the whole molecule's bound state, as it's given. No barrier was searched between that state and the gas or a path's start, so the desorption barrier is taken as the binding's size. A reaction's values are those of the site where its path was followed, and its product may lie lower at another. A table of the fastest reaction's rates takes each method's own fastest at each temperature. A star marks what is bound to the surface, and ·H a molecule or ligand that has taken up a hydrogen.", "rates": {"about": "Rates are by transition-state theory, from each named method's energies on r²SCAN+rVV10's structures, with a value for each temperature. The spread is the range of the methods' logarithms. rev-vdW-DF2 and optB88-vdW are close kin, so their agreement shows little. Gases are ideal, with their translation, rigid rotation, symmetry number and spin. Calculated vibrations are r²SCAN+rVV10's harmonic ones, of the whole molecule and of the surface's light atoms that it engages. A small imaginary one counts as real, and any under 50 cm⁻¹ is raised to that. Estimated vibrations come from a rule of ours, which turns a gas's rigid motions into soft vibrations and is fitted to calculated ones, so their prefactors are only typical ones. On 919 calculated states, most of them outside that fit, it misses the free energy's thermal part by 12% on average (about 13-fold in a rate at 280 °C), and by far more with bulky ligands, so it's shifted to match a like calculated state where there is one. Where H₂ meets a precursor's fragment, the estimate for a top or an added product is instead the median of the like calculated ones, which misses those by 7% on average. Every site is taken to cover 0.2 nm², to match the calculated one, to ignore its neighbours and to trap each molecule that strikes it while it's empty. Desorption follows from that by detailed balance. “At once” marks a constant over kT/h, about 10¹³ s⁻¹, where this theory fails and no spread is given. A reaction's rate is how fast an unreacted site is converted for good, if that were its only reaction. A product can fall back until its by-product leaves, or until a further step uses it up, which is assumed to take a second. Only the time that a site spends unreacted is counted, so a rate can exceed that step's. An H atom that splits off an arriving molecule on a metal is assumed not to return. The rate includes the wait for a molecule, so it can't exceed the collisions, and methods that all reach that limit may still differ on the barrier. Tunnelling, other conformers and a weakly bound molecule's free gliding are left out, so the spread isn't the whole error. These are single steps on an ideal face, and not rates of growth.", "celsius": [250, 400, 550], "pressures_Pa": {"precursor": 10, "co-reactant": 100}}, "surfaces": {"CoSi₂(111)": {"is": "bare CoSi₂(111), ending in a Si–Co–Si trilayer", "work_function_eV": {"r²SCAN+rVV10": 5.33}}, "SiO₂": {"is": "amorphous SiO₂ with 4.1 OH per nm²", "note": "This is one patch of 1.5 nm² of one glass, whose sites differ from each other and from other patches'. It has strained small rings, and hollows about 5 Å deep.", "slab's_band_edges_from_the_vacuum_eV": {"r²SCAN+rVV10": {"highest_filled": -8.15, "lowest_empty": -1.93}, "HSE06-D3(BJ)": {"highest_filled": -9.09, "lowest_empty": -1.75}}}}, "precursor_on_the_clean_surfaces": {"CoSi₂(111)": {"cell": "1.10 nm², 81 atoms before the gas, 3×3 k-points and 540 eV", "doubts": ["Some of these results are doubtful; see the notes after them."], "whole_molecule": {"held_by": "1 bond between its O and the face's Si, 3 bonds between its Cl and the face's Si, 1 bond between its Mo and the face's Si and 2 bonds between its Cl and the face's Co", "shortest_distances_Å": {"its O to the face's Si": 1.67, "its Cl to the face's Si": 2.24, "its Mo to the face's Si": 2.64}, "its_most_stretched_bond": "Mo–Cl, by 22%", "bader_charge_of_the_bound_molecule_e": -2.09, "binding_energy_eV": {"r²SCAN+rVV10": -3.3, "rev-vdW-DF2": -2.3, "optB88-vdW": -2.24, "spread": "1.06 eV (32%)"}, "vibrations": "calculated", "desorption": {"log10_prefactor_per_second_at_400_C": 17.5, "log10_rate_constant_per_second": {"r²SCAN+rVV10": [-12.9, -6.1, -1.8], "rev-vdW-DF2": [-3.3, 1.3, 4.3], "optB88-vdW": [-2.8, 1.8, 4.6], "spread": [10.1, 7.9, 6.4]}}}, "fastest_reaction_by_r²SCAN+rVV10_at_400_C": {"equation": "MoOCl₄ → MoOCl₃* + Cl*", "doubts": ["Some of these results are doubtful; see the notes after them."], "sort": "scission of its Mo–Cl bond", "lengths_at_its_top_Å": {"Mo–Cl, parting": 2.82}, "bader_charge_of_the_gas's_atoms_at_its_end_e": -2.66, "barrier_eV": {"r²SCAN+rVV10": 0.17, "rev-vdW-DF2": 0.09, "optB88-vdW": 0.02, "spread": "0.15 eV (88%)"}, "top_eV": {"r²SCAN+rVV10": -3.13, "rev-vdW-DF2": -2.22, "optB88-vdW": -2.23, "spread": "0.91 eV (29%)"}, "reaction_energy_eV": {"r²SCAN+rVV10": -3.89, "rev-vdW-DF2": -3.08, "optB88-vdW": -2.92, "spread": "0.97 eV (25%)"}, "vibrations": "calculated", "log10_prefactor_per_second_at_400_C": 12.2, "notes_on_the_results": {"doubts": ["By r²SCAN+rVV10 at 400 °C its product mostly falls back, so its rate rests on the assumed further step, and would be higher if that is quicker, as when its parts move apart on the metal or one of them desorbs.", "Another proposed path, which might be lower, came to nothing in DFT.", "Its reaction energy is that of a lower form of the product, to which no way was calculated."]}}, "log10_rate_of_the_fastest_reaction_per_site_per_second": {"r²SCAN+rVV10": [4.1, 3.5, 2.9], "rev-vdW-DF2": [4.2, 4.1, 3.5], "optB88-vdW": [4.1, 3.9, 2.7], "spread": [0.1, 0.6, 0.8]}, "other_reactions": [{"equation": "MoOCl₄ → MoCl₄* + O*", "r²SCAN+rVV10": {"top_eV": -2.38, "reaction_energy_eV": -2.5}, "notes_on_the_results": {"doubts": ["At 400 °C its product mostly falls back."]}}], "notes_on_the_results": {"doubts": ["The bound molecule has a bond far longer than in the gas (Mo–Cl, by 22%), so it's only loosely called whole.", "The search for poses also met a reacted state (MoOCl₄ → MoOCl₂* + Cl* + Cl*) at about -4.3 eV in r²SCAN+rVV10, below the bound molecule and every product on the surface that is given. No path to it is given, so the molecule may be held more firmly than these values and rates suggest."]}}, "SiO₂": {"cell": "1.45 nm², 101 atoms before the gas, 1×1 k-points and 540 eV", "whole_molecule": {"held_by": "1 bond between its Mo and the face's O and 1 hydrogen bond between its Cl and the face's H", "shortest_distances_Å": {"its Mo to the face's O": 2.42, "its Cl to the face's H": 2.36}, "its_most_stretched_bond": "Mo–Cl, by 4%", "bader_charge_of_the_bound_molecule_e": -0.02, "binding_energy_eV": {"r²SCAN+rVV10": -0.96, "rev-vdW-DF2": -0.78, "optB88-vdW": -0.95, "HSE06-D3(BJ)": -0.97, "ωB97M-V": -0.99, "spread": "0.21 eV (22%)"}, "vibrations": "calculated", "desorption": {"log10_prefactor_per_second_at_400_C": 17.2, "log10_rate_constant_per_second": {"r²SCAN+rVV10": [9.2, 11.0, 12.1], "rev-vdW-DF2": [10.9, 12.3, 13.2], "optB88-vdW": [9.3, 11.0, 12.1], "HSE06-D3(BJ)": [9.0, 10.9, 12.0], "ωB97M-V": [8.9, 10.7, 11.9], "spread": [2.0, 1.6, 1.3]}}}, "fastest_reaction_by_r²SCAN+rVV10_at_400_C": {"equation": "O–H* + MoOCl₄ → O–MoOCl₃* + HCl", "doubts": ["Some of these results are doubtful; see the notes after them."], "sort": "exchange of its Cl with the face's O–H", "lengths_at_its_top_Å": {"O–Mo, forming": 3.18}, "barrier_eV": {"r²SCAN+rVV10": 0.66, "rev-vdW-DF2": 0.58, "optB88-vdW": 0.61, "HSE06-D3(BJ)": 0.63, "ωB97M-V": 0.68, "spread": "0.10 eV (15%)"}, "top_eV": {"r²SCAN+rVV10": -0.3, "rev-vdW-DF2": -0.2, "optB88-vdW": -0.33, "HSE06-D3(BJ)": -0.34, "ωB97M-V": -0.31, "spread": "0.14 eV (47%)"}, "reaction_energy_with_the_by_product_in_the_gas_eV": {"r²SCAN+rVV10": 0.03, "rev-vdW-DF2": 0.08, "optB88-vdW": -0.03, "HSE06-D3(BJ)": -0.04, "ωB97M-V": -0.06, "spread": "0.14 eV"}, "the_same_with_the_product_settled_to_a_lower_form_which_the_rates_do_not_use_eV": {"r²SCAN+rVV10": -0.5, "rev-vdW-DF2": -0.35, "optB88-vdW": -0.5, "HSE06-D3(BJ)": -0.54, "ωB97M-V": -0.63, "spread": "0.28 eV (56%)"}, "desorption_barrier_of_the_by_product_eV": {"r²SCAN+rVV10": 0.5, "rev-vdW-DF2": 0.4, "optB88-vdW": 0.44, "HSE06-D3(BJ)": 0.42, "ωB97M-V": 0.36, "spread": "0.14 eV (28%)"}, "vibrations": "calculated", "log10_prefactor_per_second_at_400_C": 13.0, "notes_on_the_results": {"doubts": ["Its top is that of an earlier step, on the one way that DFT traced back from its path's start, and another way might be lower."]}}, "log10_rate_of_the_fastest_reaction_per_site_per_second": {"r²SCAN+rVV10": [1.4, 1.0, 0.8], "rev-vdW-DF2": [0.5, 0.3, 0.2], "optB88-vdW": [1.8, 1.3, 1.0], "HSE06-D3(BJ)": [1.9, 1.4, 1.1], "ωB97M-V": [1.6, 1.1, 0.9], "spread": [1.4, 1.1, 0.9]}, "other_reactions": [{"equation": "O–H* + MoOCl₄ → O–MoCl₄(OH)*", "doubts": ["Some of these results are doubtful; see the notes after them."], "r²SCAN+rVV10": {"top_eV": -0.11, "reaction_energy_eV": -0.13}, "notes_on_the_results": {"doubts": ["At 400 °C its product mostly falls back.", "Its product is only a shoulder just past the saddle, and no settled form of it was found."]}}]}}, "co_reactant_on_the_clean_surface": {"CoSi₂(111)": {"cell": "1.10 nm², 81 atoms before the gas, 3×3 k-points and 510 eV", "whole_molecule": {"held_by": "no bond or hydrogen bond, going by distances", "shortest_distances_Å": {"its H to the face's Si": 3.5}, "bader_charge_of_the_bound_molecule_e": -0.01, "binding_energy_eV": {"r²SCAN+rVV10": -0.04, "rev-vdW-DF2": -0.06, "optB88-vdW": -0.08, "spread": "0.04 eV"}, "vibrations": "calculated", "desorption": {"log10_prefactor_per_second_at_400_C": 10.7, "log10_rate_constant_per_second": {"r²SCAN+rVV10": [11.4, 11.3, 11.2], "rev-vdW-DF2": [11.2, 11.1, 11.0], "optB88-vdW": [11.0, 11.0, 10.9], "spread": [0.4, 0.3, 0.3]}}}, "fastest_reaction_by_r²SCAN+rVV10_at_400_C": {"equation": "H₂ → H* + H* (one of its paths)", "doubts": ["Some of these results are doubtful; see the notes after them."], "sort": "a reaction in which its H–H bond parts", "lengths_at_its_top_Å": {"H–H, parting": 0.76, "H–Si, forming": 2.72}, "bader_charge_of_the_gas's_atoms_at_its_end_e": -0.92, "barrier_eV": {"r²SCAN+rVV10": 0.35, "rev-vdW-DF2": 0.48, "optB88-vdW": 0.52, "spread": "0.17 eV (49%)"}, "top_eV": {"r²SCAN+rVV10": 0.3, "rev-vdW-DF2": 0.42, "optB88-vdW": 0.44, "spread": "0.14 eV (47%)"}, "reaction_energy_eV": {"r²SCAN+rVV10": -0.82, "rev-vdW-DF2": -0.55, "optB88-vdW": -0.47, "spread": "0.35 eV (43%)"}, "vibrations": "calculated", "log10_prefactor_per_second_at_400_C": 11.0, "notes_on_the_results": {"doubts": ["By r²SCAN+rVV10 at 400 °C its H could return within a second, so its rate holds only if that H is carried off."]}}, "log10_rate_of_the_fastest_reaction_per_site_per_second": {"r²SCAN+rVV10": [2.6, 3.4, 3.9], "rev-vdW-DF2": [1.6, 2.6, 3.3], "optB88-vdW": [1.3, 2.4, 3.1], "spread": [1.3, 1.0, 0.8]}, "other_reactions": [{"equation": "H₂ → H* + H* (one of its paths)", "r²SCAN+rVV10": {"top_eV": 0.31, "reaction_energy_eV": -0.82}}]}}, "co_reactant_on_what_the_precursor_leaves_at_250_C": {"SiO₂": {"the_fragment": "It's the product of O–H* + MoOCl₄ → O–MoOCl₃* + HCl. The fragment is taken as given. By r²SCAN+rVV10 at 250 °C and 10 Pa it forms at 10^1.4 s⁻¹ for each site. That first reaction has doubts of its own. An atom that is called the face's may be the fragment's.", "cell": "1.45 nm², 105 atoms before the gas, 1×1 k-points and 540 eV", "whole_molecule": {"held_by": "no bond or hydrogen bond, going by distances", "shortest_distances_Å": {"its H to the face's Cl": 3.47}, "bader_charge_of_the_bound_molecule_e": 0.0, "binding_energy_eV": {"r²SCAN+rVV10": -0.02, "rev-vdW-DF2": -0.02, "optB88-vdW": -0.03, "HSE06-D3(BJ)": -0.04, "ωB97M-V": -0.03, "spread": "0.02 eV"}, "vibrations": "calculated", "desorption": {"log10_prefactor_per_second_at_400_C": 11.1, "log10_rate_constant_per_second": {"r²SCAN+rVV10": [12.0, 11.8, 11.6], "rev-vdW-DF2": [11.9, 11.8, 11.6], "optB88-vdW": [11.9, 11.7, 11.6], "HSE06-D3(BJ)": [11.8, 11.7, 11.5], "ωB97M-V": [11.9, 11.7, 11.6], "spread": [0.2, 0.1, 0.1]}}}, "fastest_reaction_by_r²SCAN+rVV10_at_400_C": {"equation": "MoOCl₃* + H₂ → MoHOCl₂* + HCl", "sort": "transfer of its hydrogen to the fragment's Cl", "lengths_at_its_top_Å": {"H–H, parting": 0.79, "H–Cl, forming": 2.05, "Mo–H, forming": 2.06}, "barrier_eV": {"r²SCAN+rVV10": 1.24, "rev-vdW-DF2": 1.26, "optB88-vdW": 1.28, "HSE06-D3(BJ)": 1.26, "ωB97M-V": 1.21, "spread": "0.07 eV (6%)"}, "top_eV": {"r²SCAN+rVV10": 1.21, "rev-vdW-DF2": 1.24, "optB88-vdW": 1.25, "HSE06-D3(BJ)": 1.22, "ωB97M-V": 1.18, "spread": "0.07 eV (6%)"}, "reaction_energy_with_the_by_product_in_the_gas_eV": {"r²SCAN+rVV10": 1.04, "rev-vdW-DF2": 1.02, "optB88-vdW": 1.09, "HSE06-D3(BJ)": 0.84, "ωB97M-V": 0.74, "spread": "0.35 eV (34%)"}, "desorption_barrier_of_the_by_product_eV": {"r²SCAN+rVV10": 0.39, "rev-vdW-DF2": 0.35, "optB88-vdW": 0.45, "HSE06-D3(BJ)": 0.42, "ωB97M-V": 0.39, "spread": "0.10 eV (26%)"}, "vibrations": "calculated", "log10_prefactor_per_second_at_400_C": 8.9}, "log10_rate_of_the_fastest_reaction_per_site_per_second": {"r²SCAN+rVV10": [-8.8, -6.0, -4.2], "rev-vdW-DF2": [-9.0, -6.2, -4.3], "optB88-vdW": [-9.1, -6.2, -4.4], "HSE06-D3(BJ)": [-8.8, -6.0, -4.2], "ωB97M-V": [-8.5, -5.8, -4.0], "spread": [0.6, 0.4, 0.4]}, "other_reactions": [{"equation": "MoOCl₃* + H₂ → MoHCl₃(OH)*", "r²SCAN+rVV10": {"top_eV": 2.19, "reaction_energy_eV": 1.09}, "notes_on_the_results": {"doubts": ["At 400 °C its product mostly falls back."]}}]}}, "comparison": {"about": "These are calculated steps on ideal slabs, and no forecast of whether or where a film grows, even where the methods agree. A rule that we built on such steps called 22 of 50 published cases of selective deposition rightly (44%), where always saying “no selectivity” gets 25. What follows comes from the same states as the rates above. The precursor's uptake is how often an empty site gains it for at least a second. Where the bound molecule stays that long, every collision is assumed to count, less any that a calculated saddle before that state turns back. Otherwise it's the collisions times the chance of its likeliest reaction that leaves its central atom there. It has a range where a product can fall back or carry that atom off, or where the whole molecule, if it ignored its neighbours, would fill most sites but leaves within a second, as the further step that uses that state up takes a second or no time. Where r²SCAN+rVV10 has a by-product leave within that second, its calculated exit is the further step, and gives no range.", "log10_of_the_precursor's_uptake_on_CoSi₂(111)_over_that_on_SiO₂": {"r²SCAN+rVV10": [2.7, 3.1, 3.3], "rev-vdW-DF2": [3.6, 3.8, 3.4], "optB88-vdW": [2.4, 2.8, "1.8 to 3.0"], "spread": [1.2, 1.0, 1.6]}, "at_400_C": "By r²SCAN+rVV10, on CoSi₂(111) the precursor binds by 3.3 eV and stays, and is assumed to be taken up at every collision, which is an upper limit, as any barrier on its way in is left out. On CoSi₂(111) its bound state already has a bond far longer than in the gas, and so is partly reacted. On SiO₂ the precursor is taken up by reacting (O–H* + MoOCl₄ → O–MoOCl₃* + HCl), at about 10^1 s⁻¹. On SiO₂ that reaction may have an easier way than the one that is given, so the rate may be too low. Its calculated uptake is at least tenfold faster on CoSi₂(111) by all 3 methods. It's over 1 s⁻¹ on both by all 3 methods."}, "run_times": {"about": "Measured hours of all the calculations that this pair draws on, most of which other records share. A card is a GPU.", "programs": ["dft", "dft", "PET-MAD-S 1.6.0", "simple-dftd3 1.7"], "r²SCAN+rVV10": {"core_hours": 901.36}, "rev-vdW-DF2": {"core_hours": 31.69}, "optB88-vdW": {"core_hours": 37.85}, "HSE06-D3(BJ)": {"core_hours": 8.16, "card_hours": 0.06}, "ωB97M-V": {"core_hours": 15.48, "card_hours": 0.13}, "searches, and other runs": {"core_hours": 158.36, "card_hours": 0.1}}}